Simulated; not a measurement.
{"material": "amorphous SiO₂/largely crystalline HfO₂ with an oxide layer of 75% Dy and 25% Al", "family": "dipole layers between amorphous silica and largely crystalline hafnia", "design": {"dopant": "Dy", "codopant": "Al", "share": 25}, "added_cations_1e14_per_cm2": {"Al": 1.81, "Dy": 5.44}, "method": "Learned potentials made this structure. NEP89 quenched the two films, and PET-MAD relaxed them, and then, with every mass set to 25 u, melted the middle of the stack at 5000 K, held it at 3200 K for 4.5 ps, cooled it to 1400 K in 9 ps and then to 100 K, and relaxed it. r²SCAN in our DFT code at 500 eV (PAW, Γ point, dipole correction) then relaxed it for up to 12 steps, towards 0.12 eV/Å. Atoms tagged 0 stayed where the potentials put them, and those tagged 2 moved as one body. The undoped stacks' and crystalline oxides' values were calculated beforehand in our DFT code, with the same PAW files. A threshold shift is the vacuum step of a blank, which is the same stack with a layer of HfO₂, less this stack's. The learned potential is poor for open 4f shells, so it melted Y in place of Dy, and only the DFT relaxation tells the two apart. There Dy is trivalent, with its 4f electrons held in the core, so their levels are left out of the gap.", "check_against_measurements": "This method missed its check: for six elements, differences between mean shifts were 0.32 V off, where 0.25 was allowed and predicting no change gives 0.44. That supports a large change's direction, and not its size. The other quantities are unchecked. Measured with Al alone, in other stacks: +40 mV for each 10¹⁴/cm² (Suarez-Segovia et al., IEEE Electron Device Letters), and +0.12 V for 0.56 nm of its oxide (Zheng et al., IEEE Transactions on Electron Devices, 2022). Measured with Dy alone, in other stacks: about −0.25 V from a 1 nm cap, of which an unknown share reached the interface (Van Elshocht et al., Journal of Vacuum Science and Technology B 27, 209, 2009).", "limits": "There is no silicon channel, gate metal or fixed charge, and the layer was put at the interface by hand. The potentials have no explicit long-range electrostatics. PET-MAD's energies favour large dipoles more than r²SCAN's do, so it probably exaggerates differences between layers. The slab's free faces can set its gap. The melt's height is fixed by an assumed volume for each oxide, which the added thickness mostly repeats.", "note": "This is one small glass. Its step scatters from glass to glass by 0.6 to 1.2 V, depending on the layer, so only the mean of many is a prediction. A state's shares are as our DFT code divides it among the atoms, and another division would give other shares.", "caution": "Some of these results are doubtful; see the notes after them.", "zero_of_the_shifts": "The blank only adds HfO₂ to HfO₂, which should shift nothing, yet its vacuum step lies 0.26 ± 0.05 V from that of the stack with no layer, for an unknown cause. So the zero of these shifts is unsure by about that much, and those from the blank were mostly more negative than the measured ones.", "threshold_shift_of_all_cells_V": {"mean": -0.287, "standard_error": 0.082, "cells": 128, "mean_from_the_stack_with_no_layer": -0.023}, "r2SCAN": {"vacuum_step_hafnia_less_silica_eV": -2.843, "slab_gap_eV": 3.447, "highest_filled_state_shares": {"Si": 0.03, "O": 0.95, "Hf": 0.0, "Dy": 0.02, "Al": 0.0}, "lowest_empty_state_shares": {"Si": 0.0, "O": 0.4, "Hf": 0.6, "Dy": 0.0, "Al": 0.0}, "threshold_shift_V": 1.059, "largest_force_left_eV_per_angstrom": 0.421, "dopants": {"Al": {"effective_coordination_number": 3.95, "oxygen_bond_angstrom": 1.771, "share_of_its_oxygens_on_Si": 0.62, "share_of_its_oxygens_on_Hf": 0.38}, "Dy": {"effective_coordination_number": 5.12, "oxygen_bond_angstrom": 2.262, "share_of_its_oxygens_on_Si": 0.43, "share_of_its_oxygens_on_Hf": 0.61}}, "Si_O_Si_bridges": 40, "oxygens_on_one_Si": 16, "O_O_bonds": 0}, "structure_from_the_learned_potentials": {"cell_angstrom": [10.5, 10.5, 29.0], "elements": "Si Si Si O O Si O Si O O O O O Si O Si O Si O O O Si O O Si O O O O O Si Si Si O Si Si O Si O O O O Si O Si O O O O O Si Si O O O Si Si O O O Si O O Si O O O O O O O O O O Hf O Hf Hf Hf O O Hf O O O O O O Hf Hf O Hf Hf O O Hf Hf O O Hf Hf Hf O O O Hf O Hf O Hf Hf O O O O O Hf O O Hf O O O O O O O O O O Hf O O O O O Hf O O Hf O O O Hf O O O Dy Dy Al Dy O O O Dy Dy Dy O O Al O O O O", "tags": "01111111100001010101110111110010001100111110011111000000000100001001011121112222112112211221212212122121211122121112112211112121121122212122222111111111111111111111", "positions_angstrom": [[6.223, 4.49, 6.494], [5.59, 4.64, 9.322], [8.537, 2.518, 10.749], [3.295, 0.739, 13.112], [8.11, 7.776, 11.885], [0.796, 5.578, 10.916], [0.914, 4.934, 9.416], [9.481, 5.148, 13.217], [9.848, 5.39, 11.669], [4.187, 0.811, 5.844], [7.568, 8.087, 5.945], [6.368, 3.982, 8.022], [7.666, 4.291, 5.746], [8.318, 9.372, 14.73], [9.73, 7.758, 7.427], [2.204, 1.422, 13.993], [4.166, 2.169, 8.038], [9.85, 2.091, 13.488], [9.373, 4.705, 7.681], [9.026, 1.803, 12.113], [2.0, 0.718, 15.51], [3.846, 8.351, 11.609], [4.89, 8.663, 6.299], [3.997, 6.974, 12.464], [8.578, 9.291, 11.757], [4.549, 5.78, 8.727], [6.334, 5.92, 10.243], [5.764, 1.84, 12.457], [3.679, 10.112, 8.137], [10.27, 10.38, 7.154], [7.437, 0.078, 9.344], [9.988, 9.17, 8.168], [6.169, 7.696, 6.754], [6.127, 0.39, 8.319], [5.435, 7.028, 9.367], [5.887, 3.276, 11.793], [9.416, 6.224, 5.397], [9.2, 7.764, 5.892], [9.707, 3.274, 9.984], [1.955, 5.04, 11.876], [4.53, 8.052, 10.149], [10.134, 9.42, 11.136], [0.981, 8.72, 10.46], [8.571, 9.499, 8.845], [10.389, 3.931, 8.693], [7.367, 10.044, 10.894], [8.0, 1.57, 9.565], [7.398, 3.562, 11.245], [0.846, 7.145, 10.594], [7.208, 8.167, 14.494], [9.216, 4.729, 6.05], [3.746, 9.859, 6.517], [6.428, 7.874, 8.378], [5.076, 3.48, 5.889], [2.205, 9.547, 5.977], [0.645, 10.102, 5.821], [0.906, 2.618, 6.151], [0.977, 9.071, 8.788], [0.717, 1.18, 5.349], [5.026, 3.602, 10.415], [3.995, 2.358, 6.418], [5.842, 6.102, 6.456], [2.51, 2.918, 6.026], [4.596, 0.791, 8.8], [4.402, 0.803, 10.36], [0.59, 2.769, 7.771], [10.373, 3.712, 5.475], [2.386, 9.026, 11.25], [10.183, 8.895, 5.126], [8.558, 10.011, 13.264], [0.776, 1.392, 13.254], [5.43, 4.368, 12.929], [9.779, 4.734, 22.052], [6.21, 0.815, 18.181], [8.12, 5.048, 18.291], [8.136, 8.644, 19.774], [1.03, 0.6, 22.345], [6.279, 8.508, 23.442], [2.775, 3.261, 23.444], [6.279, 9.982, 22.053], [2.421, 3.648, 18.611], [9.625, 2.242, 19.698], [6.278, 2.009, 21.859], [0.957, 1.361, 20.113], [4.491, 0.746, 20.236], [4.527, 1.965, 23.817], [1.029, 1.97, 23.817], [9.799, 8.807, 15.237], [6.283, 2.008, 19.785], [9.778, 3.263, 23.444], [2.78, 9.984, 22.058], [9.991, 7.804, 19.58], [6.276, 3.26, 23.444], [1.062, 6.942, 16.673], [1.029, 7.218, 23.818], [9.782, 8.512, 23.446], [4.62, 10.008, 18.408], [2.779, 2.012, 21.859], [9.358, 1.435, 17.848], [4.528, 0.598, 22.344], [4.526, 5.846, 22.338], [8.087, 10.123, 18.11], [6.282, 7.258, 21.855], [4.5, 8.58, 19.83], [8.024, 1.965, 23.815], [9.72, 6.964, 15.892], [3.031, 0.896, 18.088], [2.855, 2.016, 19.756], [8.03, 7.215, 23.811], [1.028, 5.851, 22.341], [6.377, 7.424, 19.75], [1.025, 4.412, 23.871], [4.56, 6.054, 20.259], [2.936, 6.106, 18.194], [10.017, 4.064, 19.04], [4.527, 4.406, 23.865], [1.004, 5.188, 18.077], [1.044, 6.188, 20.096], [9.785, 2.014, 21.861], [2.779, 8.51, 23.444], [6.351, 8.753, 18.091], [4.668, 3.24, 19.743], [7.826, 6.302, 16.443], [8.075, 0.85, 20.152], [8.027, 4.407, 23.867], [9.706, 6.371, 18.142], [9.781, 9.984, 22.057], [9.834, 9.101, 17.947], [4.634, 3.814, 16.737], [6.278, 4.732, 22.052], [2.853, 7.36, 19.791], [7.936, 6.082, 20.163], [4.53, 7.213, 23.811], [2.777, 7.261, 21.857], [9.789, 7.264, 21.858], [8.147, 3.738, 16.686], [8.027, 5.846, 22.34], [1.436, 8.659, 19.236], [2.775, 4.734, 22.056], [8.028, 0.596, 22.344], [4.531, 9.655, 23.869], [8.027, 9.656, 23.87], [1.031, 9.66, 23.874], [4.422, 4.768, 18.477], [0.577, 3.65, 16.67], [9.274, 1.736, 14.967], [5.238, 6.091, 14.906], [6.453, 6.805, 12.731], [3.354, 5.07, 13.383], [9.521, 2.634, 16.452], [1.515, 9.296, 16.907], [4.895, 9.325, 12.351], [7.889, 5.26, 13.595], [7.624, 3.376, 19.417], [6.532, 4.42, 15.176], [2.649, 2.606, 16.522], [5.946, 7.653, 16.17], [6.123, 5.928, 18.234], [3.741, 8.914, 17.003], [4.649, 0.55, 12.062], [10.041, 3.691, 13.612], [10.27, 6.133, 14.238], [2.692, 2.987, 14.381], [7.727, 10.048, 16.106]]}, "structure_after_r2SCAN": {"cell_angstrom": [10.5, 10.5, 29.0], "elements": "Si Si Si O O Si O Si O O O O O Si O Si O Si O O O Si O O Si O O O O O Si Si Si O Si Si O Si O O O O Si O Si O O O O O Si Si O O O Si Si O O O Si O O Si O O O O O O O O O O Hf O Hf Hf Hf O O Hf O O O O O O Hf Hf O Hf Hf O O Hf Hf O O Hf Hf Hf O O O Hf O Hf O Hf Hf O O O O O Hf O O Hf O O O O O O O O O O Hf O O O O O Hf O O Hf O O O Hf O O O Dy Dy Al Dy O O O Dy Dy Dy O O Al O O O O", "tags": "01111111100001010101110111110010001100111110011111000000000100001001011121112222112112211221212212122121211122121112112211112121121122212122222111111111111111111111", "positions_angstrom": [[6.223, 4.49, 6.494], [5.55, 4.637, 9.286], [8.543, 2.538, 10.665], [3.412, 0.714, 13.161], [8.044, 7.862, 11.924], [0.866, 5.617, 10.799], [0.936, 4.985, 9.307], [9.493, 5.286, 13.016], [9.873, 5.587, 11.486], [4.187, 0.811, 5.844], [7.568, 8.087, 5.945], [6.368, 3.982, 8.022], [7.666, 4.291, 5.746], [8.662, 9.732, 14.706], [9.73, 7.758, 7.427], [2.267, 1.52, 13.858], [4.166, 2.169, 8.038], [9.983, 2.235, 13.293], [9.373, 4.705, 7.681], [9.045, 1.858, 12.031], [1.947, 0.972, 15.403], [3.826, 8.407, 11.537], [4.89, 8.663, 6.299], [3.912, 6.994, 12.327], [8.587, 9.338, 11.716], [4.508, 5.774, 8.692], [6.276, 5.934, 10.221], [5.815, 1.848, 12.415], [3.679, 10.112, 8.137], [10.27, 10.38, 7.154], [7.456, 0.107, 9.301], [9.988, 9.17, 8.168], [6.169, 7.696, 6.754], [6.127, 0.39, 8.319], [5.383, 7.035, 9.309], [5.887, 3.268, 11.719], [9.416, 6.224, 5.397], [9.2, 7.764, 5.892], [9.755, 3.323, 10.017], [1.929, 4.932, 11.775], [4.5, 8.082, 10.08], [10.15, 9.354, 11.116], [1.036, 8.753, 10.438], [8.571, 9.499, 8.845], [10.389, 3.931, 8.693], [7.391, 10.127, 10.869], [8.067, 1.593, 9.46], [7.373, 3.567, 11.12], [1.143, 7.174, 10.59], [7.923, 8.243, 14.75], [9.216, 4.729, 6.05], [3.746, 9.859, 6.517], [6.428, 7.874, 8.378], [5.076, 3.48, 5.889], [2.205, 9.547, 5.977], [0.645, 10.102, 5.821], [0.906, 2.618, 6.151], [0.977, 9.071, 8.788], [0.717, 1.18, 5.349], [4.979, 3.605, 10.38], [3.995, 2.358, 6.418], [5.842, 6.102, 6.456], [2.51, 2.918, 6.026], [4.596, 0.791, 8.8], [4.424, 0.815, 10.362], [0.59, 2.769, 7.771], [10.373, 3.712, 5.475], [2.415, 9.186, 11.227], [10.183, 8.895, 5.126], [8.632, 10.148, 13.164], [0.909, 1.551, 12.989], [5.44, 4.394, 12.83], [9.793, 5.104, 21.792], [6.227, 1.147, 17.938], [8.176, 5.258, 18.065], [8.055, 8.989, 19.59], [1.044, 0.969, 22.085], [6.293, 8.878, 23.182], [2.789, 3.631, 23.184], [6.293, 10.351, 21.793], [2.452, 4.018, 18.369], [9.664, 2.556, 19.464], [6.293, 2.379, 21.599], [1.004, 1.706, 19.881], [4.517, 1.106, 20.0], [4.541, 2.334, 23.557], [1.043, 2.339, 23.557], [10.173, 9.21, 15.14], [6.293, 2.339, 19.528], [9.793, 3.633, 23.184], [2.794, 10.354, 21.798], [9.891, 8.043, 19.388], [6.29, 3.63, 23.184], [1.028, 7.191, 16.442], [1.043, 7.587, 23.558], [9.796, 8.882, 23.186], [4.607, 10.319, 18.234], [2.793, 2.382, 21.599], [9.486, 1.67, 17.662], [4.543, 0.968, 22.084], [4.541, 6.216, 22.078], [8.077, 10.454, 17.941], [6.296, 7.628, 21.595], [4.543, 8.953, 19.718], [8.039, 2.335, 23.555], [9.659, 7.245, 15.62], [3.154, 1.331, 17.857], [2.89, 2.406, 19.504], [8.044, 7.585, 23.551], [1.042, 6.221, 22.081], [6.356, 7.758, 19.504], [1.039, 4.782, 23.611], [4.56, 6.408, 19.99], [2.938, 6.456, 17.942], [10.039, 4.367, 18.779], [4.541, 4.776, 23.605], [1.017, 5.546, 17.811], [1.064, 6.494, 19.835], [9.799, 2.384, 21.601], [2.794, 8.88, 23.184], [6.311, 9.074, 17.811], [4.718, 3.599, 19.456], [7.881, 6.227, 16.178], [8.092, 1.177, 19.907], [8.041, 4.777, 23.607], [9.668, 6.661, 17.868], [9.795, 10.354, 21.797], [9.734, 9.32, 17.756], [4.632, 4.189, 16.463], [6.292, 5.101, 21.792], [2.838, 7.793, 19.463], [7.993, 6.436, 19.899], [4.544, 7.583, 23.551], [2.792, 7.631, 21.597], [9.804, 7.633, 21.598], [8.146, 3.797, 16.528], [8.042, 6.216, 22.08], [1.271, 8.99, 19.17], [2.79, 5.104, 21.796], [8.043, 0.966, 22.084], [4.545, 10.024, 23.609], [8.041, 10.026, 23.61], [1.045, 10.03, 23.614], [4.413, 5.138, 18.216], [0.601, 3.931, 16.435], [9.49, 1.859, 14.794], [5.48, 6.358, 14.599], [6.374, 6.722, 12.463], [3.345, 5.099, 13.225], [9.603, 2.837, 16.245], [1.324, 9.581, 16.735], [4.95, 9.297, 12.296], [7.899, 5.308, 13.364], [7.685, 3.682, 19.27], [6.596, 4.53, 15.006], [2.645, 2.904, 16.309], [6.265, 7.71, 16.008], [6.15, 6.289, 17.969], [3.426, 9.098, 17.235], [4.717, 0.536, 12.044], [10.103, 3.843, 13.395], [10.23, 6.303, 14.054], [2.774, 3.09, 14.16], [7.888, 10.461, 15.929]]}, "notes_on_the_results": {"known_limit": "Where our DFT code holds a lanthanide's 4f shell in the core, it uses pslibrary's PAW files with an added f projector. That projector was set by agreement with VASP, so a repeat in VASP isn't wholly independent. "}, "run_times": ["melt and quench of 2 cells with the learned potential PET-MAD, 64 runs (164 atoms): 2,226 to 5,604 s each on 4 vCPUs (AMD EPYC, Intel Xeon).", "r²SCAN relaxation in our DFT code, 128 runs (164 atoms): 126 to 999 s each on 16 vCPUs (AMD EPYC, Intel Xeon).", "HSE06 single point in our DFT code, 4 runs (164 atoms): 630 to 1,630 s each on 16 vCPUs (AMD EPYC, Intel Xeon)."]}